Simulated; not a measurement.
{"formula": "Na3Li(SO4)2·6H2O", "space_group": "R3c", "property": "relaxed structure and ground state", "method": {"name": "BLYP", "program": "dft", "in_general": "The crystal is relaxed with density functional theory in a plane-wave PAW code, using BLYP, a GGA functional, with spin. DFT starts from a learned potential's guess (PET-MAD or PET-OMat) where that lies near the starting structure, and from the starting structure too where the guess goes far. A few collinear magnetic orders are tried wherever a moment survives, and the relaxation keeps the starting symmetry unless such an order lowers it. All this is at 0 K, for perfectly ordered crystals, without zero-point energy, spin–orbit coupling, a Hubbard U or long-range dispersion forces."}, "structure": {"cell": {"a": 8.627, "c": 30.92}, "sites": [["Na", "18b", 0.0263, 0.2667, 0], ["Li", "6a", 0, 0, 0.258], ["H", "18b", -0.0061, 0.3205, 0.8745], ["H", "18b", 0.0429, 0.4371, 0.4572], ["H", "18b", 0.1072, 0.3408, 0.4247], ["H", "18b", 0.1507, 0.4608, 0.2382], ["S", "6a", 0, 0, 0.1476], ["S", "6a", 0, 0, 0.4], ["O", "6a", 0, 0, 0.1954], ["O", "6a", 0, 0, 0.4485], ["O", "18b", 0.0666, 0.1877, 0.3832], ["O", "18b", 0.1202, 0.4326, 0.2073], ["O", "18b", 0.1495, 0.4317, 0.4481], ["O", "18b", 0.1909, 0.4866, 0.2972]], "relaxed_in": "BLYP", "starting_structure": "a calculated one from the Open Quantum Materials Database", "before_relaxation": {"space_group": "R3c", "cell": {"a": 8.251, "c": 29.656}, "sites": [["Na", "18b", 0.03, 0.2608, 0], ["Li", "6a", 0, 0, 0.2619], ["H", "18b", 0.0055, 0.3261, 0.8746], ["H", "18b", 0.0327, 0.4371, 0.4593], ["H", "18b", 0.0995, 0.3383, 0.4242], ["H", "18b", 0.1503, 0.4543, 0.2407], ["S", "6a", 0, 0, 0.1489], ["S", "6a", 0, 0, 0.3978], ["O", "6a", 0, 0, 0.198], ["O", "6a", 0, 0, 0.4479], ["O", "18b", 0.0655, 0.1936, 0.3806], ["O", "18b", 0.121, 0.4247, 0.2082], ["O", "18b", 0.1422, 0.4257, 0.4503], ["O", "18b", 0.1828, 0.4827, 0.2978]]}}, "values": {"volume_Å3_per_atom": 10.38, "density_g_per_cm3": 1.88, "formation_energy_eV_per_atom": -1.329, "band_gap_eV": 4.92, "least_direct_gap_eV": 4.92, "magnetic_order": "none"}, "notes_on_the_results": {"notes": ["Relaxed Na₃Li(SO₄)₂·6H₂O: space group R3c, 64 atoms in the primitive cell, 10.38 Å³ per atom, 1.88 g/cm³", "Neighbours: Na has 6 O at 2.42 to 2.71 Å [NaO₆ octahedron, uneven bonds, angles 77 to 106°]. Li has 4 O (1 at 1.94 and 3 at 1.98 Å) [LiO₄ tetrahedron]. H1, H2 and H4 have 1 O at 0.98 to 0.99 Å, and face 1 O at 1.85 to 1.96 Å (O–H···O 163 to 174°). H3 has 1 O at 0.99 Å, and faces 1 O at 1.75 Å (O–H···O 171°). S1 and S2 have 4 O at 1.48 to 1.51 Å. O1 has 1 S at 1.48 Å and 1 Li at 1.94 Å. O2 has 1 S at 1.50 Å and 3 Na at 2.71 Å. O3 and O6 have 1 S at 1.51 Å and 1 Na at 2.42 to 2.60 Å. O4 has 2 H at 0.98 and 0.99 Å (104° apart) and 2 Na at 2.42 and 2.44 Å (Na–O–Na 103°). O5 has 2 H at 0.98 and 0.99 Å (105° apart), 1 Li at 1.98 Å and 1 Na at 2.52 Å. The shortest Na–Na distance is 3.80 Å and Na–Li 3.90 Å.", "Formation energy: −1.329 eV per atom, from bcc Na (space group Im-3m), bcc Li (space group Im-3m), H₂ molecules, orthorhombic S₈ (space group Fddd) and O₂ molecules.", "Magnetism: no moments survive from a start with parallel spins.", "Band gap (BLYP): 4.92 eV, direct, at Γ."]}, "run_times": {"this_calculation": ["The learned potential PET-MAD, first guess at the structure, which DFT may not use (64 atoms): 16 s on 4 vCPUs (Intel Xeon).", "BLYP single point, 2 runs (64 atoms): 14 s (108 k-points) and 29 s (25 k-points, spin-polarised) on 16 vCPUs (AMD EPYC).", "BLYP relaxation (64 atoms, 25 k-points, 9 steps): 13 s on 16 vCPUs (AMD EPYC).", "BLYP single point with band energies (64 atoms, 16 k-points, bands at 26 k-points): 41 s on 16 vCPUs (AMD EPYC).", "BLYP single point with band energies (64 atoms, 16 k-points, bands at 4 k-points): 17 s on 4 vCPUs (AMD EPYC).", "Together these used 28 vCPU-minutes."]}}